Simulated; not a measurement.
{"formula": "La6Ir3Ge", "space_group": "P2_1/m", "property": "Bader charges", "method": {"name": "r²SCAN, with Bader's analysis of the density", "program": "our DFT code", "known_error": "In our tests on over 100 crystals, our DFT code's and VASP's mean charges of an element differed by 0.01 e in the median, and by about 0.3 e at most, in perchlorates, where our DFT code's match a calculation with all the electrons."}, "notes": ["Sites are numbered by element in the order of the structure's list, and are given only where an element's atoms differ by 0.05 e or more.", "A Bader charge is not an oxidation state: in a salt it's usually smaller, and in an alloy it also counts how the atoms share the space.", "Our own script averages the atoms' charges, and gives any maximum of the density on a bond between two like atoms of a non-metal or metalloid to those atoms.", "Electrons between the atoms, as in an electride, count as an atom's unless the density has a maximum there.", "The values leave out spin–orbit coupling."], "values": {"mean_charges_e": {"La": 1.3, "Ir": -1.99, "Ge": -1.8}, "charges_of_unlike_sites_e": {"La1": 1.21, "La2": 1.31, "La3": 1.36, "La4": 1.3, "La5": 1.27, "La6": 1.31, "Ir1": -1.98, "Ir2": -1.96, "Ir3": -2.04}, "mean_basin_volumes_Å3": {"La": 25.6, "Ir": 35.2, "Ge": 36.4}}, "structure": {"cell": {"a": 11.823, "b": 4.307, "c": 12.205, "beta": 108.09}, "sites": [["La", "2e", 0.0397, 0.25, 0.3961], ["La", "2e", 0.1013, 0.25, 0.9386], ["La", "2e", 0.3769, 0.25, 0.5414], ["La", "2e", 0.5797, 0.25, 0.9072], ["La", "2e", 0.7072, 0.25, 0.2385], ["La", "2e", 0.7727, 0.25, 0.7359], ["Ir", "2e", 0.0553, 0.25, 0.166], ["Ir", "2e", 0.3425, 0.25, 0.9159], ["Ir", "2e", 0.8105, 0.25, 0.501], ["Ge", "2e", 0.4514, 0.25, 0.3061]], "relaxed_in": "r²SCAN", "starting_structure": "a calculated one from the Alexandria database"}, "ground_state": {"method": "r²SCAN", "program": "our DFT code", "energy_above_hull_meV_per_atom": 14, "magnetic_order": "none"}, "run_times": {"this_property": ["Our DFT code, r²SCAN single point with Bader charges (20 atoms, 144 k-points): 57 s on 16 vCPUs (Intel Xeon)."]}}